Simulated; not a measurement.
{"formula": "Cu6NbO8", "space_group": "F222", "property": "orbital make-up of the electronic states", "method": {"name": "r²SCAN+U (U = 3 eV on Cu), with Löwdin's projections of the states", "program": "our DFT code", "known_error": "In our tests on eleven compounds of Cr to Ni, VASP's U, which acts on other orbitals than our DFT code's, gave the d states 1 to 9 points more of the valence edge, in one made the lowest empty state another band's, and moved the d states' centre up by up to 0.4 eV and the anion's p down by up to 0.6 in the five where those were compared, while another choice of orbitals often changes a share by 10 to 60% of itself."}, "notes": ["Our DFT code projects the states on free atoms' orbitals, made orthogonal by Löwdin's method, and our own script averages over energy, so counts and shares are approximate.", "A shell's centre is the mean energy of the middle 80% of its filled states, over all its element's atoms, and its marks are the means around their 10% and 90% points. Its count includes its share of the bonds, so a formally empty shell has one too.", "What a shell has below the lowest energy that is counted, as in the 2s bands of N, O and F, is left out, so its count can be short.", "Energies are from the Fermi level, and states are counted down to −12 eV. A shell may have gaps between its marks, so its centre is a mean and needn't be a level. Weight in a distant band can pull a mark far out, and the centre too.", "The U lowers the filled states of the shell that it acts on and raises the empty ones, so these figures depend on its size.", "Densities of states are of both spins, and are converged to about 5%, except beside narrow peaks and in dips. Those at the Fermi level are averaged over about 0.1 eV, so beside a steep edge they take in its tail.", "The rest of the states lies in shells that aren't named, such as most elements' outer s, or in no orbital, as between the atoms. Most metals' empty p shells aren't projected on, so their neighbours' counts and shares take in part of that weight.", "The remaining notes are on the crystal's structure and ground state.", "r²SCAN+U can choose the wrong magnetic order, or give one to a crystal that really has none."], "caution": "The crystal's structure or ground state is in some doubt; see the notes after the results.", "values": {"filled_shells": {"Cu 3d": {"electrons_per_atom": 9.3, "centre_eV": -4.61, "lower_mark_eV": -7.0, "upper_mark_eV": -2.9}, "Nb 4d": {"electrons_per_atom": 2.4, "centre_eV": -6.15, "lower_mark_eV": -8.1, "upper_mark_eV": -3.1}, "O 2p": {"electrons_per_atom": 5.1, "centre_eV": -5.17, "lower_mark_eV": -7.8, "upper_mark_eV": -2.4}}, "states_at_the_fermi_level_per_eV_per_atom": 0.049, "mean_states_per_eV_per_atom_in_ranges_from_the_fermi_level": {"−1.5 to 0 eV": 0.13, "−0.3 to 0 eV": 0.15, "0 to 0.3 eV": 0.15, "0 to 1.5 eV": 0.41}, "shares_at_the_fermi_level_percent": {"Cu 3d": 60, "O 2p": 22, "Nb 4d": 5, "the rest": 12}, "states_at_the_fermi_level_per_eV_per_atom_of_its_element": {"Cu 3d": 0.074, "Nb 4d": 0.037, "O 2p": 0.021}}, "structure": {"cell": {"a": 8.988, "b": 9.192, "c": 9.232}, "sites": [["Cu", "8e", 0.2802, 0, 0], ["Cu", "8f", 0, 0.2471, 0], ["Cu", "8g", 0, 0, 0.2253], ["Nb", "4c", 0.25, 0.25, 0.25], ["O", "16k", 0.0952, 0.1195, 0.366], ["O", "16k", 0.1312, 0.1137, 0.1011]], "relaxed_in": "r²SCAN+U (U = 3 eV on Cu)", "starting_structure": "a calculated one from the Alexandria database"}, "ground_state": {"method": "r²SCAN+U", "program": "our DFT code", "energy_above_hull_meV_per_atom": 138, "magnetic_order": "ferrimagnetic", "kind_of_order_is_decided_in_this_method": false}, "notes_on_the_results": {"notes": ["Within 1.5 eV of the Fermi level the density of states, per eV and atom and averaged over about 0.1 eV, is highest (0.90) at +0.70 eV. It stays above half of that from +0.33 to +1.13 eV. Within 1.5 eV of the Fermi level it is lowest (0.007) at −0.55 eV.", "The remaining notes are on the crystal's structure and ground state.", "The crystal's relaxation began in space group Fm-3m with 15 atoms in the primitive cell, and didn't keep that symmetry.", "The magnetic order is undecided, since the lowest states are too close to rank with confidence.", "The electrons with a U may settle in several states, and this is the lowest that a search found in this cell.", "The crystal comes out as a metal with its U, which suits insulators: a U favours moments, and an order of charges or orbitals that would open a gap can be missed."]}, "run_times": {"this_property": ["Our DFT code, r²SCAN+U single point with density of states (15 atoms, 8×8×8 k-mesh, 14×14×14 k-mesh for the density of states, spin-polarised): 3.8 min on 16 vCPUs (AMD EPYC)."]}}